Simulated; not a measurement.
{"step": "Al(CH3CH(CH2)CH3)(CH3CH(CH3)O)* → Al(CH3CH(CH3)O)* + CH3CH(CH2)CH3*", "abbreviations": {"CH3CH(CH2)CH3": "isobutyl, C4H9"}, "face": "Al₃Ti(110)", "about": "Part of a network of reactions for the thermal atomic layer deposition of Al3Ti on itself. The slab was cut from the crystal at rev-vdW-DF2's lattice (a = 3.833, c = 8.610 Å), and is 8.1 Å thick, with its lowest 57% of atoms held and Al outermost. In rev-vdW-DF2 it had the lowest surface energy of 23 endings of 9 low-index faces that aren't polar, each in its smallest cell, at chemical potentials midway between those of the film's equilibria with its two neighbouring solids. In rev-vdW-DF2's tests of this slab with Cl, CO and an adatom, a finer k-mesh than the energies' moved an energy of adsorption by up to 0.03 eV (1.9%), a wider cell (where the site was the same) by 0.007 eV (0.5%), and more held layers by 0.07 eV (4.5%), where the percentages are of those energies' mean size.", "method": "Plane-wave PAW DFT in our DFT code. rev-vdW-DF2 made the structures and vibrations, from starts that learned potentials proposed, and r²SCAN+rVV10, optB88-vdW and RPBE are single points on those structures. optB88-vdW is close kin to rev-vdW-DF2, so their agreement shows little, and RPBE has no dispersion, so it binds large fragments too weakly. A star marks what is adsorbed. Each fragment is alone in its cell on a clean face, where a film that grows is crowded and rough. Energies are electronic, with no zero-point energy unless they say so. The slab is Al66Ti18, with its lowest 48 atoms held, in a cell of 1.40 nm² by 27.5 Å, with a dipole correction. Its k-mesh is 2×2 shifted for structures and 3×3 shifted for energies, which are extrapolated from a Gaussian smearing of 0.2 eV. Each energy had a search for lower electronic states. rev-vdW-DF2's also tested for a magnet, and the other methods have spin only where it found one. Wavenumbers are with the slab held still, so by the reduced mass the stretch of a bond to one of its atoms is too low, by up to about half where that atom is much the lighter. Reactants and products are each at their lowest found, and apart, from runs that aren't among those timed here. Atoms count as bonded within 1.22 times the sum of their covalent radii plus 0.1 Å, and hollows of different stacking aren't told apart.", "search": "The learned potential PET-MAD began 18 scans and 40 guesses with the bonds half made, and refined the lowest, which it also tried at 24 other places. Another learned potential climbed from 32 copies of the lowest tops. DFT tried 3 of the lowest paths, and a lower one may exist. Moves between sites and conformers are taken to be faster than the step. One calculator jumped between all these structures, which is the likely cause of any warning on its trajectory's energy.", "known_errors": ["Against 15 barriers of small molecules on Ru, Rh, Ir and NiAl, derived from measurements (three are those of functionals that match molecular beams, one of them RPBE), the mean absolute error was 0.41 eV (46% of the mean size) in rev-vdW-DF2, 0.50 (55%) in r²SCAN+rVV10, 0.35 (39%) in optB88-vdW and 0.16 (18%) in RPBE. On average rev-vdW-DF2 put the 7 from the gas 0.56 eV (77%) too low, the 5 splittings on the surface 0.29 eV (31%) too low and the 3 recombinations 0.28 eV (22%) too high. In rev-vdW-DF2, 29 differences between them of over 0.2 eV (0.87 on average) were 58% off, and 86% had the right sign. So rev-vdW-DF2 missed our pass mark (0.2 eV and 25%, with differences under 50% off and 85% right in sign). RPBE met it. Trends between faces are barely tested. No measured case had a halogen, a precursor or a large ligand, or was on Mo or a silicide.", "In all 26 whole reactions that were checked against tabulated enthalpies (of metal halides, carbonyls and RuO₄), all four methods put the way from the gaseous precursor to the film too far uphill, by a mean 1.6 to 1.9 eV a molecule (47% to 57% of the mean size). Their spread doesn't show this error, and how it's shared among the steps is unknown.", "A random 162 steps were searched again on PET-MAD alone, about three times as hard and from another seed. In rev-vdW-DF2 its top was over 0.1 eV lower (about 14% of a typical barrier) in 24, and that much higher in 11. Only 10 of the lower ones were converged saddles that lead to the products, and those were at most 0.5 eV lower.", "As a test of the program alone, VASP made r²SCAN+rVV10 single points on the same structures for 1099 steps of smaller fragments without spin. Its barriers differed from our DFT code's by a mean 0.004 eV (0.6% of their mean size), and by at most 0.03."], "outcome": "The top is a saddle that was converged on DFT's forces, with a negative curvature along its mode. DFT relaxations from its two sides gave the structures before and after it. Those could stop at 0.05 eV/Å, so either may be a shelf and no true minimum.", "top_above_the_reactants_eV": {"rev-vdW-DF2": 1.0, "r²SCAN+rVV10": 1.11, "optB88-vdW": 1.03, "RPBE": 0.98, "range": "0.13 eV, 13% of their mean size (0.11 eV without RPBE)"}, "reaction_energy_eV": {"rev-vdW-DF2": 0.99, "r²SCAN+rVV10": 1.07, "optB88-vdW": 1.03, "RPBE": 0.68, "range": "0.39 eV, 41% of their mean size (0.08 eV without RPBE)", "signs": "agree"}, "rates": {"about": "By transition-state theory, at kT/h over the highest in free energy of the top and the two sides, with no tunnelling, diffusion or count of equivalent paths. Where two fragments meet, a constant is per site, and is to be multiplied by both coverages. The adsorbate's atoms vibrate harmonically on a rigid slab, with imaginary modes and those under 50 cm⁻¹ raised to that, which understates the entropy of what is loosely bound.", "°C": [200, 300, 400], "forward": {"rev-vdW-DF2_zero_point_change_to_the_top_eV": -0.05, "rev-vdW-DF2_prefactor_over_the_top_at_300_°C_per_s": "5.8e+12", "log10_rate_constant_per_s": {"rev-vdW-DF2": [2.7, 4.5, 5.7], "r²SCAN+rVV10": [1.5, 3.5, 4.9], "optB88-vdW": [2.3, 4.2, 5.5], "RPBE": [2.8, 4.6, 5.8], "range": [1.3, 1.1, 0.9], "range_without_RPBE": [1.2, 1.0, 0.8]}}, "backward": {"rev-vdW-DF2_zero_point_change_to_the_top_eV": -0.02, "rev-vdW-DF2_prefactor_over_the_top_at_300_°C_per_s": "4.0e+11", "log10_rate_constant_per_s": {"rev-vdW-DF2": [11.8, 11.7, 11.7], "r²SCAN+rVV10": [11.4, 11.5, 11.5], "optB88-vdW": [11.8, 11.8, 11.7], "RPBE": [8.6, 9.1, 9.5], "range": [3.2, 2.7, 2.2], "range_without_RPBE": [0.4, 0.3, 0.2]}}}, "in_rev-vdW-DF2": {"apart": {"Al(CH3CH(CH2)CH3)(CH3CH(CH3)O)*": "Al to 4 Al and 1 Ti; O to 1 Al", "Al(CH3CH(CH3)O)*": "Al to 4 Al and 1 Ti", "CH3CH(CH2)CH3*": "C to 1 Al"}, "along_the_path": {"before": {"eV_against_the_top_on_the_structures_mesh": -0.98, "parting_Al1–C2_Å": 1.99, "bonded": "Al to 4 Al and 1 Ti; O to 1 Al"}, "top": {"eV_against_the_top_on_the_structures_mesh": 0.0, "parting_Al1–C2_Å": 2.96, "bonded": "Al to 4 Al and 1 Ti; C to 1 Al; O to 1 Al"}, "after": {"eV_against_the_top_on_the_structures_mesh": -0.02, "parting_Al1–C2_Å": 3.38, "bonded": "Al to 4 Al and 1 Ti; C to 1 Al; O to 1 Al"}}, "at_the_top": {"bonds_to_the_slab_Å": {"Al1–Ti(s)": [2.49], "Al1–Al(s)": [2.68, 2.72, 2.91, 2.99], "C2–Al(s)": [2.07], "O25–Al(s)": [2.06]}, "own_bonds_Å": {"C2–C5": 1.53, "C5–C7": 1.53, "C5–C11": 1.53, "C15–C19": 1.52, "C19–C21": 1.52, "Al1–O25": 1.81, "C19–O25": 1.46}, "bader_charge_e": -1.17, "bader_charges_e": {"Al1": 0.55, "C2": -0.63, "C5": 0.08, "C7": 0.03, "C11": 0.01, "C15": 0.02, "C19": 0.46, "C21": 0.02, "O25": -1.45}, "work_function_eV": {"clean": 4.3, "with_it": 3.62}, "d_band_centre_of_the_bonded_atoms_when_clean_eV": 1.23, "largest_move_of_a_slab_atom_Å": 0.3, "wavenumbers_cm-1": "39i 33 41 48 58 59 84 101 134 142 157 182 226 228 236 255 275 279 336 365 394 414 438 522 568 585 801 822 893 900 913 918 926 936 969 1028 1086 1126 1136 1147 1152 1165 1276 1289 1315 1323 1338 1351 1354 1363 1368 1422 1423 1427 1433 1438 1443 1448 1449 2711 2820 2889 2892 2905 2919 2926 2939 2955 2980 2986 2990 3002 3004 3008 3018", "structure_Å": "Al1 0.00 0.00 1.13; C2 -1.57 -2.19 2.36; H3 -1.28 -3.24 2.55; H4 -0.72 -1.60 2.79; C5 -2.83 -1.83 3.16; H6 -3.70 -2.32 2.67; C7 -2.76 -2.35 4.60; H8 -2.62 -3.44 4.62; H9 -1.91 -1.89 5.13; H10 -3.67 -2.11 5.16; C11 -3.09 -0.32 3.14; H12 -2.25 0.22 3.62; H13 -3.19 0.06 2.11; H14 -4.00 -0.05 3.69; C15 1.58 3.09 3.51; H16 0.64 3.64 3.38; H17 1.96 3.29 4.52; H18 2.31 3.49 2.78; C19 1.37 1.60 3.31; H20 0.63 1.24 4.04; C21 2.65 0.79 3.45; H22 3.06 0.90 4.47; H23 3.41 1.13 2.73; H24 2.47 -0.28 3.26; O25 0.78 1.38 2.00; Ti(s) -0.32 0.03 -1.34; Al(s) -1.72 -2.19 0.29; Al(s) 1.11 2.24 0.15; Al(s) 1.11 -2.20 -0.03; Al(s) -1.70 2.14 -0.08"}}, "run_times": ["a search for a fragment's poses with the learned potential PET-MAD (109 atoms): 1,258 s on 16 vCPUs (Intel Xeon).", "a search for a step's saddles with the learned potential PET-MAD (109 atoms): 2,032 s on 16 vCPUs (Intel Xeon).", "rev-vdW-DF2 search for a saddle and its ends in our DFT code, with the learned potential PET-MAD choosing the steps, 2 runs (109 atoms): 424 to 726 s each on 16 vCPUs (AMD EPYC, Intel Xeon).", "rev-vdW-DF2 relaxation of a slab in our DFT code (84 atoms): 22 s on 16 vCPUs (AMD EPYC).", "rev-vdW-DF2 single point on a slab in our DFT code, with a search for lower electronic states, 3 runs (84 to 109 atoms): 15 to 313 s each on 16 vCPUs (AMD EPYC).", "r²SCAN+rVV10 single point on a slab in our DFT code, with a search for lower electronic states, 2 runs (84 to 109 atoms): 85 to 193 s each on 16 vCPUs (AMD EPYC, Intel Xeon).", "optB88-vdW single point on a slab in our DFT code, with a search for lower electronic states, 2 runs (84 to 109 atoms): 29 to 154 s each on 16 vCPUs (AMD EPYC, Intel Xeon).", "RPBE single point on a slab in our DFT code, with a search for lower electronic states, 2 runs (84 to 109 atoms): 21 to 32 s each on 16 vCPUs (AMD EPYC).", "searches for saddles and their ends with a learned potential, and not DFT (109 atoms): 32 s on one shared H100.", "rev-vdW-DF2 force constants of an adsorbate by finite differences in our DFT code, 5 runs (109 atoms): 420 to 1,090 s each on 16 vCPUs (AMD EPYC, Intel Xeon)."]}